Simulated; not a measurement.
{"film": "amorphous InGaZnO₄", "defect": "an oxygen vacancy", "method": "Plane-wave PAW DFT in VASP 6.6.1, with the potentials In_d, Ga_d_GW, Zn, O and H, at 450 eV, in a periodic amorphous cell of about 72 metal atoms, made self-consistent at the one k-point (¼, ¼, ¼). Each run begins with a rough one in PBEsol, which in a charged cell gives a BRMIX warning, as it starts from neutral atoms. Every run is a single point at a structure that r²SCAN relaxed in our DFT code, in a cell that a learned potential had quenched. A defect's structure is a minimum from a search about one site. It needn't be the lowest there, nor its charge the stable one. The cell has one defect for about 100 O, and a uniform background cancels any charge. Its O are matched to the perfect film's by the least movement, which also names any vacant site, and a distance from the defect is from the nearest of that site and its H. r²SCAN and LAK are meta-GGAs, and HSE06 is a screened hybrid. A quadrupole coupling, as NMR sees it, is C_Q = eQV_zz/h, where V_zz is the largest principal value in size of the electric field gradient at the nucleus, with the atoms at rest and no spin. η is that tensor's asymmetry, from 0 to 1, and near 1 the sign of C_Q means little. Q is 2.85783 for ²H, −25.58 for ¹⁷O, 772 for ¹¹⁵In, 107 for ⁷¹Ga and 122 for ⁶⁷Zn, in mb (Pyykkö, Mol. Phys. 116, 1328, 2018), the last good to 8%. The cores are frozen, so their polarisation is left out. The atoms described are any H, any hydroxyl's O, the nearest metal to any H on metal and, where electrons are trapped, the nearby metal or pair of metals whose spheres gain most s electrons in r²SCAN. Beside an H, those must also match the metals that hold the electrons in our DFT code. If that leaves no O or no metal, the most changed one is added, which is that within 4 Å whose 1s level the defect moves most, up or down. In, Ga and Zn count as bonded to O within 2.65, 2.35 and 2.5 Å, and to H within 2.45, 2.2 and 2.25, and H to O within 1.3.", "film's_making": "The film is modelled by 8 cubic, periodic and stoichiometric cells of 168 atoms, with no surface and no hydrogen of their own. A learned potential cooled each from a melt, at 10 K/ps from 1,900 to 700 K, at no pressure. r²SCAN relaxed the cells to zero pressure, though a cube keeps a shear stress of about 1 GPa, and aged them: it put a vacancy (neutral, and +2) or a proton at each O, or a hydride beside each metal atom, relaxed, undid that and relaxed again, and kept any form that was over 0.04 eV lower with no O–O or metal–metal bond. A wider search can still find lower ones. A sputtered or ALD film isn't made so, and its structure may differ.", "known_errors": "Against PySCF's r²SCAN with all electrons in 11 small molecules, the gradients at In, Ga and Zn were on average 10 to 12% too small with the usual potentials, and 2 to 4% with semicore ones, which free the next s and p shells. With either they were about 4% too small at O, and 3% too large at H. In four cells of amorphous InGaZnO₄, semicore potentials raised In's by 10%, Ga's by 9% and Zn's by 4%. No value here is corrected for that. In five defects' cells with the usual potentials, a cutoff of 600 eV or four k-points moved an element's in r²SCAN by under 1% on average. No larger cell was tried, and no second code has repeated a film.", "lab_check": "Against seven measured couplings of Zn, Ga and O in crystalline oxides and hydroxides, r²SCAN's median miss was 20%, which misses our bar of 15%, LAK's 20% and HSE06's 18%. r²SCAN's were 20 to 26% too small at three Ga, 43% at the one Zn, and up to 17% too large at three O. With semicore potentials, which we tried afterwards, its median miss was 18%. We found none at In or H, or in a film.", "series": "Quadrupole couplings: oxygen vacancies in amorphous InGaZnO₄", "cell": {"name": "cell 3, site 109", "atoms_with_no_defect": "In24 Ga24 Zn24 O96", "side_Å": 12.92, "film's_density_g/cm³": 5.84}, "charge": "0", "metals_about_the_vacant_site_in_the_perfect_film": "InZn3", "atoms_within_4_Å_of_the_defect_or_described_below,_by_their_numbers_in_this_cell,_xyz_in_Å": "the vacant site: 0.00 0.00 0.00; Zn 69: -1.07 -0.57 -1.13; Zn 70: 1.63 0.67 0.70; In 21: -0.64 1.90 -0.12; O 81: -1.84 -1.18 0.91; Zn 50: -0.82 -0.27 2.32; O 151: 1.00 0.21 2.57; O 143: -2.23 0.96 -1.61; O 145: 1.04 2.62 1.09; O 124: -2.07 1.40 1.71; O 88: 2.77 -0.99 0.78; O 137: 2.84 0.90 -1.11; O 76: -0.32 -0.30 -3.26; O 97: -1.56 -2.46 -1.59; O 73: 0.54 -3.27 -0.15; O 156: 0.40 2.47 -2.28; Ga 37: 2.02 -2.71 0.73; In 16: -1.44 -3.18 0.46; Ga 39: 2.02 1.74 -2.55; Zn 63: -3.45 -0.19 1.49; O 159: 2.17 -2.23 -2.30; Zn 65: 0.17 -3.21 -2.23", "about_this_form": ["In r²SCAN this form's highest filled level lies over the conduction edge or within 0.3 eV of it, so in a larger cell the band may take its electrons."], "nuclei": [{"nucleus": "¹⁷O of atom 81", "is": "the most changed O within 4 Å", "neighbours_(and_how_many_O_each_metal_has)": "Zn at 1.97 Å (4 O), Zn at 1.98 Å (4 O), In at 2.09 Å (5 O), Zn at 2.27 Å (4 O)", "from_the_defect_Å": 2.37, "in_the_perfect_film": "Zn at 1.90 Å (4 O), Zn at 1.93 Å (5 O), In at 2.05 Å (5 O)", "moved_from_there_Å": 0.59, "in_the_perfect_film_in_r²SCAN": {"C_Q_MHz": 5.05, "η": 0.66}, "C_Q_MHz": {"r²SCAN": -2.06, "LAK": -1.92, "HSE06": -2.36}, "η": {"r²SCAN": 0.57, "LAK": 0.66, "HSE06": 0.53}}, {"nucleus": "¹¹⁵In of atom 21", "is": "a metal with a share of the trapped electrons", "neighbours": "O at 2.07, 2.19, 2.37, 2.37 and 2.46 Å; nearest metal Zn at 2.71 Å", "from_the_defect_Å": 2.0, "in_the_perfect_film": "O at 2.06, 2.11, 2.16, 2.22, 2.29 and 2.39 Å; nearest metal Zn at 2.94 Å", "moved_from_there_Å": 0.17, "s_electrons_gained_in_r²SCAN": 0.12, "in_the_perfect_film_in_r²SCAN": {"C_Q_MHz": -258, "η": 0.52}, "C_Q_MHz": {"r²SCAN": -308, "LAK": -322, "HSE06": -337}, "η": {"r²SCAN": 0.77, "LAK": 0.73, "HSE06": 0.74}}], "other_atoms_within_4_Å": {"columns": "the atom (and its neighbours), its distance from the defect in Å, C_Q in MHz in the perfect film in r²SCAN, the same here in r²SCAN, LAK and HSE06, and η here in r²SCAN", "rows": ["Zn 69 (4 O) 1.66 21.6 -16.9 -16.9 -16.9 0.64", "Zn 70 (4 O, was 5 O) 1.90 10.7 31.8 31.4 30.4 0.27", "Zn 50 (4 O, was 5 O) 2.48 40.3 29.0 29.6 29.4 0.81", "O 151 (GaZn2) 2.77 4.44 4.77 4.47 4.92 0.81", "O 143 (In2GaZn) 2.91 -3.37 -3.54 -3.37 -3.67 0.80", "O 145 (InGaZn) 3.02 5.49 5.30 4.96 5.40 0.97", "O 124 (InGaZn2) 3.02 3.95 3.60 -3.40 -3.78 0.99", "O 88 (InGaZn2) 3.04 -3.24 -2.62 -2.56 -2.72 0.67", "O 137 (InGa2Zn) 3.18 1.82 1.46 1.42 1.66 0.86", "O 76 (In2GaZn) 3.29 1.93 1.46 1.41 1.52 0.31", "O 97 (InGaZn2) 3.32 -2.04 -2.28 -2.18 -2.39 0.53", "O 73 (InGaZn) 3.32 4.97 4.48 4.06 4.73 0.85", "O 156 (In2Ga) 3.38 4.35 3.49 3.25 3.76 0.95", "Ga 37 (4 O) 3.46 21.0 19.7 19.7 20.5 0.57", "In 16 (5 O) 3.52 168 139 136 143 0.68", "Ga 39 (4 O) 3.69 16.5 17.8 17.9 18.6 0.87", "Zn 63 (4 O) 3.76 -21.2 16.9 17.5 17.3 0.79", "O 159 (In3Zn) 3.87 3.38 3.31 3.05 3.58 0.33", "Zn 65 (5 O) 3.91 25.9 23.4 24.0 23.5 0.41"]}, "run_times": ["r²SCAN ground state, with core levels and field gradients, in VASP, 2 runs (167 to 168 atoms): 440 to 849 s each on 16 vCPUs (AMD EPYC).", "LAK ground state, with core levels and field gradients, in VASP (167 atoms): 768 s on 16 vCPUs (AMD EPYC).", "HSE06 ground state, with core levels and field gradients, in VASP (167 atoms): 2,279 s on 16 vCPUs (Intel Xeon)."]}